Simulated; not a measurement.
{"formula": "CaZr2Zn9", "space_group": "R-3m", "property": "orbital make-up of the electronic states", "method": {"name": "r²SCAN, with Löwdin's projections of the states", "program": "our DFT code", "known_error": "In our tests on 61 crystals, our DFT code and VASP agreed within 0.05 eV on a centre and 1 point on a share nine times in ten, but another choice of orbitals often changes a share by 10 to 60% of itself, and typically moves a centre by 0.1 eV, or by 0.3 for an early metal's d and 0.7 for a metal's p."}, "notes": ["Our DFT code projects the states on free atoms' orbitals, made orthogonal by Löwdin's method, and our own script averages over energy, so counts and shares are approximate.", "A shell's centre is the mean energy of the middle 80% of its filled states, over all its element's atoms, and its marks are the means around their 10% and 90% points. Its count includes its share of the bonds, so a formally empty shell has one too.", "In our tests against measurement (in arXiv:1505.05245 and arXiv:2007.11150), r²SCAN put the d states of Zn and Cd 1.6 to 3.2 eV too high.", "Energies are from the Fermi level, and states are counted down to −17 eV. A shell may have gaps between its marks, so its centre is a mean and needn't be a level. Weight in a distant band can pull a mark far out, and the centre too.", "Densities of states are of both spins, and are converged to about 5%, except beside narrow peaks and in dips. Those at the Fermi level are averaged over about 0.1 eV, so beside a steep edge they take in its tail.", "The empty d shell of Ca is projected on for the shares, and not for the counts.", "The d shell of Ca is wide enough to take in part of the neighbours' states, so its weight at the Fermi level can be too high.", "The remaining notes are on the crystal's structure and ground state.", "r²SCAN can give a metal moments that are too large, or that the real one lacks, and can choose the wrong order."], "caution": "Some of these results are doubtful; see the notes after them.", "values": {"filled_shells": {"Zr 4d": {"electrons_per_atom": 3.6, "centre_eV": -1.58, "lower_mark_eV": -5.2, "upper_mark_eV": -0.3}, "Zn 3d": {"electrons_per_atom": 10.0, "centre_eV": -7.48, "lower_mark_eV": -8.1, "upper_mark_eV": -7.0}}, "states_at_the_fermi_level_per_eV_per_atom": 0.44, "mean_states_per_eV_per_atom_in_ranges_from_the_fermi_level": {"−1.5 to 0 eV": 0.53, "−0.3 to 0 eV": 0.44, "0 to 0.3 eV": 0.47, "0 to 1.5 eV": 0.34}, "shares_at_the_fermi_level_percent": {"Zr 4d": 47, "Ca 3d": 11, "Zn 3d": 2, "the rest": 40}, "states_at_the_fermi_level_per_eV_per_atom_of_its_element": {"Ca 3d": 0.58, "Zr 4d": 1.24, "Zn 3d": 0.011}}, "structure": {"cell": {"a": 5.252, "c": 25.171}, "sites": [["Ca", "3a", 0, 0, 0], ["Zr", "6c", 0, 0, 0.1461], ["Zn", "3b", 0, 0, 0.5], ["Zn", "6c", 0, 0, 0.3352], ["Zn", "18h", 0.1634, 0.8366, 0.2486]], "relaxed_in": "r²SCAN", "starting_structure": "a calculated one from the Alexandria database"}, "ground_state": {"method": "r²SCAN", "program": "our DFT code", "energy_above_hull_meV_per_atom": 6, "magnetic_order": "ferromagnetic"}, "notes_on_the_results": {"notes": ["Within 1.5 eV of the Fermi level the density of states, per eV and atom and averaged over about 0.1 eV, is highest (0.66) at −0.95 eV. It stays above half of that from −2.03 to +0.72 eV, which reaches beyond those 1.5 eV. Within 1.5 eV of the Fermi level it is lowest (0.18) at the upper end of that range.", "The rest of the states lies in shells that aren't named, such as most elements' outer s, or in no orbital, as between the atoms. At the Fermi level it is so large that the named shells are a poor description. Most metals' empty p shells aren't projected on, so their neighbours' counts and shares take in part of that weight."]}, "run_times": {"this_property": ["Our DFT code, r²SCAN single point with density of states, 2 runs (12 atoms, 8×8×8 k-mesh, 15×15×15 k-mesh for the density of states, spin-polarised): 79 to 92 s each on 16 vCPUs (AMD EPYC).", "Of these, the runs added for the analysis of the shells (methods run: r²SCAN) used 21 vCPU-minutes.", "Of these, the runs added for the analysis of the Fermi level (methods run: r²SCAN) used 25 vCPU-minutes.", "A calculation may also rest on runs that weren't added for it."]}}